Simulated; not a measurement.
{"fragment": "P", "formula": "P", "face": "Mo₅Si₃(110)", "about": "Part of a network of reactions for the thermal atomic layer deposition of Mo5Si3 on itself. The slab was cut from the crystal at rev-vdW-DF2's lattice (a = 9.661, c = 4.905 Å), and is 6.8 Å thick, with its lowest 39% of atoms held and Si outermost. In rev-vdW-DF2 it had the lowest surface energy of 18 endings of 3 low-index faces that aren't polar, each in its smallest cell, at chemical potentials midway between those of the film's equilibria with its two neighbouring solids. In rev-vdW-DF2's tests of this slab with Cl, CO and an adatom, a finer k-mesh than the energies' moved an energy of adsorption by up to 0.01 eV (0.7%), a wider cell (where the site was the same) by 0.010 eV (0.5%), and more held layers by 0.11 eV (5.8%), where the percentages are of those energies' mean size.", "method": "Plane-wave PAW DFT. rev-vdW-DF2 made the structures and vibrations, from starts that learned potentials proposed, and r²SCAN+rVV10, optB88-vdW and RPBE are single points on those structures. optB88-vdW is close kin to rev-vdW-DF2, so their agreement shows little, and RPBE has no dispersion, so it binds large fragments too weakly. A star marks what is adsorbed. Each fragment is alone in its cell on a clean face, where a film that grows is crowded and rough. Energies are electronic, with no zero-point energy unless they say so. The slab is Mo30Si24, with its lowest 21 atoms held, in a cell of 1.01 nm² by 22.5 Å, with a dipole correction. Its k-mesh is 2×2 shifted for structures and 3×3 for energies, which are extrapolated from a Gaussian smearing of 0.2 eV. Each energy had a search for lower electronic states. rev-vdW-DF2's also tested for a magnet, and the other methods have spin only where it found one. Free molecules and solids were relaxed in rev-vdW-DF2 too, in cells and meshes of their own, and each method has one cutoff for them and the slab. Atoms count as bonded within 1.22 times the sum of their covalent radii plus 0.1 Å, and hollows of different stacking aren't told apart. Wavenumbers are with the slab held still, so by the reduced mass the stretch of a bond to one of its atoms is too low, by up to about half where that atom is much the lighter.", "search": "The learned potential PET-MAD relaxed 32 starts, which were made by docking it at random sites. Another learned potential relaxed 48 more starts. DFT relaxed 2 of the proposed structures.", "known_errors": ["Against 9 binding energies of H, O and small molecules on Ru, Rh and Ir, derived from measurements, the mean absolute error was 0.33 eV (29% of the mean size) in rev-vdW-DF2, 0.49 (43%) in r²SCAN+rVV10, 0.33 (29%) in optB88-vdW and 0.29 (25%) in RPBE. In rev-vdW-DF2, all of them were too strong. RPBE's error is mostly that of NH₃ and two alkanes, which it binds too weakly or not at all. In rev-vdW-DF2, 7 differences between them of over 0.2 eV (0.61 on average) were 25% off, and 100% had the right sign. So rev-vdW-DF2 missed our pass mark (0.2 eV and 25%, with differences under 50% off and 85% right in sign). Trends between faces are barely tested. No measured case had a halogen, a precursor or a large ligand, or was on Mo or a compound.", "No measured case had B, Si, P, a bare cluster or a C–C scission, and the error in an energy of formation grows with each atom.", "A random 75 early fragments were searched again, about three times as hard and from another seed. In rev-vdW-DF2 that found a state over 0.1 eV lower (3% of a mean formation energy) in 6 of them, by at most 0.8 eV. The larger ones among them had had about 50 to 65 starts on PET-MAD, where later ones have 112."], "formation_energy_eV": {"reaction": "PH3(g) → P* + 1.5 H2(g)", "rev-vdW-DF2": -1.35, "r²SCAN+rVV10": -1.36, "optB88-vdW": -1.3, "RPBE": -0.95, "range": "0.41 eV, 33% of their mean size (0.06 eV without RPBE)", "signs": "agree"}, "in_rev-vdW-DF2": {"bonded": "P to 2 Mo and 1 Si", "bonds_to_the_slab_Å": {"P1–Si(s)": [2.32], "P1–Mo(s)": [2.42, 2.42]}, "bader_charge_e": -0.68, "work_function_eV": {"clean": 4.92, "with_it": 5.01}, "d_band_centre_of_the_bonded_atoms_when_clean_eV": -0.32, "largest_move_of_a_slab_atom_Å": 0.16, "wavenumbers_cm-1": "202 242 343", "poses_and_their_eV_above_it_on_the_structures_mesh": [["P to 2 Mo and 1 Si", 0.0], ["P to 1 Mo and 2 Si", 0.2]], "structure_Å": "P1 0.00 0.00 0.83; Si(s) 1.20 -1.12 -0.81; Mo(s) 0.28 1.66 -0.90; Mo(s) -1.64 -0.40 -0.90"}, "run_times": ["a search for a fragment's poses with the learned potential PET-MAD (55 atoms): 41 s on 16 vCPUs (AMD EPYC).", "relaxations with a learned potential, and not DFT (55 atoms): 6 s on one shared H100.", "rev-vdW-DF2 relaxation of a slab, 3 runs (54 to 55 atoms): 20 to 43 s each on 16 vCPUs (AMD EPYC, Intel Xeon).", "rev-vdW-DF2 single point on a slab, with a search for lower electronic states, 3 runs (54 to 55 atoms): 14 to 272 s each on 16 vCPUs (AMD EPYC, Intel Xeon).", "r²SCAN+rVV10 single point on a slab, with a search for lower electronic states, 2 runs (54 to 55 atoms): 105 to 159 s each on 16 vCPUs (Intel Xeon).", "optB88-vdW single point on a slab, with a search for lower electronic states, 2 runs (54 to 55 atoms): 19 to 28 s each on 16 vCPUs (AMD EPYC).", "RPBE single point on a slab, with a search for lower electronic states, 2 runs (54 to 55 atoms): 14 to 16 s each on 16 vCPUs (AMD EPYC).", "rev-vdW-DF2 force constants of an adsorbate by finite differences in the DFT code (55 atoms): 83 s on 16 vCPUs (Intel Xeon)."]}